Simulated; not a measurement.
{"material": "amorphous SiO₂/largely crystalline HfO₂ with an oxide layer of Ce, at 3.6×10¹⁴ cations/cm²", "family": "thinner and thicker dipole layers between amorphous silica and largely crystalline hafnia", "design": {"dopant": "Ce", "codopant": null, "share": 50, "cations": 4}, "added_cations_1e14_per_cm2": {"Ce": 3.63}, "method": "Learned potentials made this structure. NEP89 quenched the two films, and PET-MAD relaxed them, and then, with every mass set to 25 u, melted the middle of the stack at 5000 K, held it at 3200 K for 4.5 ps, cooled it to 1400 K in 9 ps and then to 100 K, and relaxed it. r²SCAN at 500 eV (PAW, Γ point, dipole correction) then relaxed it for up to 12 steps, towards 0.12 eV/Å. Atoms tagged 0 stayed where the potentials put them, and those tagged 2 moved as one body. The undoped stacks' and crystalline oxides' values were calculated beforehand in the DFT code, with the same PAW files. A threshold shift is the vacuum step of a blank, which is the same stack with a layer of HfO₂, less this stack's. The blank's layer has as many cations as this one. What HSE06 adds to the blank is taken from a blank with eight. No cell was tested for whether bonds still join the silica to the hafnia.", "check_against_measurements": "At this dose the method failed its check. With La, Al and Y, mean shifts from the blank were 0.165 V off, where predicting no shift gives 0.166, though the three came out in the measured order. From the stack with no layer, which wasn't the check's zero, they were 0.05 V off. The measured values were interpolated or scaled from other doses, and the other elements and quantities are unchecked at this one. No measured shift was compared for Ce.", "limits": "There is no silicon channel, gate metal or fixed charge, and the layer was put at the interface by hand. The potentials have no explicit long-range electrostatics. PET-MAD's energies favour large dipoles more than r²SCAN's do, so it probably exaggerates differences between layers. The slab's free faces can set its gap. The melt's height is fixed by an assumed volume for each oxide, which the added thickness mostly repeats.", "note": "This is one small glass. Its step scatters from glass to glass by 0.6 to 1.2 V, depending on the layer, so only the mean of many is a prediction. A state's shares are as the DFT code divides it among the atoms, and another division would give other shares.", "zero_of_the_shifts": "The blank only adds HfO₂ to HfO₂, which should shift nothing, yet its vacuum step lies 0.21 ± 0.05 V from that of the stack with no layer, for an unknown cause. So the zero of these shifts is unsure by about that much, and those from the blank were mostly more negative than the measured ones.", "threshold_shift_of_all_cells_V": {"mean": -0.343, "standard_error": 0.061, "cells": 125, "mean_from_the_stack_with_no_layer": -0.133}, "r2SCAN": {"vacuum_step_hafnia_less_silica_eV": 0.203, "slab_gap_eV": 1.322, "highest_filled_state_shares": {"O": 0.94, "Si": 0.0, "Hf": 0.04, "Ce": 0.01}, "lowest_empty_state_shares": {"O": 0.04, "Si": 0.0, "Hf": 0.0, "Ce": 0.96}, "threshold_shift_V": -1.591, "largest_force_left_eV_per_angstrom": 0.854, "dopants": {"Ce": {"effective_coordination_number": 4.39, "oxygen_bond_angstrom": 2.165, "share_of_its_oxygens_on_Si": 0.24, "share_of_its_oxygens_on_Hf": 0.65}}, "Si_O_Si_bridges": 46, "oxygens_on_one_Si": 4, "O_O_bonds": 0}, "structure_from_the_learned_potentials": {"cell_angstrom": [10.5, 10.5, 28.0], "elements": "O O Si O Si O O O O O Si Si O O O O O O O Si O O Si O O O O O Si O O O O Si O Si O Si O O Si O O O Si O O O Si O Si Si Si Si Si O O O O O O O O O Si Si Si Si O Si O Si O O O Hf O O O O O O O Hf Hf O O O O O Hf Hf O O O O O O Hf Hf O O Hf O Hf O O Hf Hf O Hf Hf O O Hf O Hf O O Hf O O O O O O Hf O Hf O O Hf O O O Hf O Hf Hf O O Hf Hf O Ce O O O O Ce O Ce O O Ce O", "tags": "111011001000011111000100110010101011101010011011010000000011000001111111212212121112222111212211112111111221122112221222212122221122111211222112111111111111", "positions_angstrom": [[2.299, 3.326, 11.916], [0.0, 4.71, 9.803], [1.984, 0.497, 9.463], [2.556, 7.418, 8.735], [1.503, 1.916, 11.847], [4.267, 2.852, 10.35], [2.048, 0.667, 7.908], [3.734, 3.728, 5.974], [1.283, 9.609, 9.858], [0.396, 8.59, 7.69], [4.088, 7.032, 8.384], [5.14, 9.681, 6.855], [4.251, 5.845, 7.297], [3.857, 0.376, 15.392], [0.456, 2.963, 18.918], [8.647, 3.752, 12.406], [0.329, 7.274, 10.003], [0.981, 5.871, 12.239], [7.866, 5.01, 7.585], [4.957, 4.532, 6.658], [5.914, 10.472, 8.057], [8.238, 10.463, 9.36], [1.022, 4.642, 8.548], [4.654, 8.32, 7.594], [6.607, 1.662, 10.519], [6.276, 9.039, 10.233], [7.579, 8.41, 7.886], [7.849, 2.363, 8.324], [9.116, 2.178, 12.237], [9.134, 9.117, 5.813], [8.209, 1.175, 13.033], [1.551, 3.405, 7.636], [7.277, 4.29, 10.003], [1.189, 8.236, 9.038], [5.926, 7.81, 12.377], [0.022, 5.992, 10.942], [3.776, 8.795, 11.475], [7.139, 3.821, 8.404], [4.082, 5.146, 11.574], [9.204, 5.132, 5.442], [3.212, 4.051, 10.746], [6.347, 9.361, 5.78], [3.873, 10.435, 6.182], [2.463, 4.74, 9.486], [5.184, 8.03, 11.002], [7.524, 7.031, 5.699], [6.627, 5.334, 12.4], [1.25, 1.701, 10.243], [2.306, 0.413, 6.324], [3.508, 0.347, 9.968], [7.704, 5.474, 6.036], [7.001, 9.549, 8.88], [0.225, 5.644, 5.83], [2.143, 3.384, 6.094], [7.676, 8.526, 6.26], [5.615, 3.677, 7.875], [6.231, 4.824, 5.63], [2.024, 1.841, 5.591], [4.876, 6.94, 9.807], [9.182, 1.985, 10.628], [0.423, 7.21, 5.374], [0.58, 5.734, 7.423], [1.295, 9.807, 5.658], [1.266, 4.502, 5.265], [0.193, 8.676, 6.098], [5.169, 4.694, 12.736], [7.842, 4.853, 11.442], [7.984, 1.52, 9.692], [8.914, 6.042, 11.298], [5.312, 2.094, 11.361], [4.917, 0.661, 12.068], [3.595, 10.399, 11.527], [9.164, 6.876, 20.9], [3.911, 2.948, 18.791], [7.414, 9.629, 22.674], [5.666, 8.34, 22.294], [3.944, 8.203, 18.726], [2.168, 4.356, 20.71], [3.89, 5.494, 19.037], [3.918, 1.946, 22.733], [5.507, 2.593, 16.936], [7.486, 5.475, 19.098], [0.28, 8.244, 18.823], [9.17, 3.098, 22.298], [0.415, 0.512, 21.2], [5.672, 4.348, 20.714], [0.42, 1.946, 22.727], [2.0, 0.072, 17.224], [7.512, 2.996, 18.496], [2.149, 2.576, 16.989], [9.164, 8.341, 22.293], [9.087, 9.425, 18.581], [3.911, 9.63, 22.668], [7.415, 7.189, 22.721], [5.716, 5.479, 17.155], [5.74, 7.998, 16.929], [0.468, 5.927, 15.286], [9.279, 0.296, 17.045], [7.416, 5.757, 21.194], [0.495, 1.457, 17.532], [0.322, 0.241, 19.14], [9.193, 8.79, 12.473], [5.686, 9.374, 18.665], [3.958, 0.238, 19.003], [2.101, 9.198, 18.634], [3.913, 7.191, 22.72], [3.916, 4.386, 22.666], [2.281, 4.082, 18.459], [3.815, 1.334, 17.2], [0.411, 9.632, 22.665], [3.914, 5.759, 21.194], [7.358, 6.754, 17.53], [3.753, 7.548, 15.193], [7.42, 1.944, 22.735], [3.916, 0.512, 21.206], [0.417, 4.387, 22.662], [4.971, 9.296, 15.398], [5.67, 9.599, 20.716], [2.166, 6.879, 20.896], [5.67, 3.094, 22.301], [2.168, 1.626, 20.912], [8.923, 5.397, 16.963], [5.665, 6.873, 20.904], [2.038, 7.712, 17.169], [2.163, 9.602, 20.71], [9.168, 4.351, 20.711], [2.169, 3.098, 22.296], [5.669, 1.623, 20.919], [5.642, 3.999, 18.53], [2.643, 5.22, 16.77], [9.166, 1.627, 20.914], [7.417, 0.509, 21.207], [0.42, 5.505, 18.812], [7.399, 0.223, 19.025], [5.678, 0.016, 17.014], [2.165, 8.343, 22.29], [9.655, 2.888, 16.744], [3.941, 6.71, 17.278], [0.415, 5.761, 21.188], [7.42, 4.385, 22.669], [9.16, 9.602, 20.714], [9.233, 4.077, 18.572], [0.246, 6.814, 17.248], [0.416, 7.191, 22.716], [2.436, 6.031, 14.203], [4.358, 5.055, 14.071], [6.638, 9.708, 14.552], [0.177, 2.124, 12.752], [9.032, 7.924, 17.029], [7.53, 9.516, 12.616], [7.371, 8.178, 18.942], [9.318, 4.271, 14.985], [7.659, 3.348, 15.179], [5.496, 3.098, 12.6], [7.416, 1.583, 16.753], [2.327, 0.575, 12.315]]}, "structure_after_r2SCAN": {"cell_angstrom": [10.5, 10.5, 28.0], "elements": "O O Si O Si O O O O O Si Si O O O O O O O Si O O Si O O O O O Si O O O O Si O Si O Si O O Si O O O Si O O O Si O Si Si Si Si Si O O O O O O O O O Si Si Si Si O Si O Si O O O Hf O O O O O O O Hf Hf O O O O O Hf Hf O O O O O O Hf Hf O O Hf O Hf O O Hf Hf O Hf Hf O O Hf O Hf O O Hf O O O O O O Hf O Hf O O Hf O O O Hf O Hf Hf O O Hf Hf O Ce O O O O Ce O Ce O O Ce O", "tags": "111011001000011111000100110010101011101010011011010000000011000001111111212212121112222111212211112111111221122112221222212122221122111211222112111111111111", "positions_angstrom": [[2.444, 3.364, 11.926], [-0.053, 4.673, 9.738], [2.018, 0.485, 9.46], [2.556, 7.418, 8.735], [1.605, 1.985, 11.806], [4.301, 2.78, 10.261], [2.048, 0.667, 7.908], [3.734, 3.728, 5.974], [1.256, 9.621, 9.859], [0.396, 8.59, 7.69], [4.088, 7.032, 8.384], [5.14, 9.681, 6.855], [4.251, 5.845, 7.297], [3.769, -0.314, 14.668], [0.255, 2.272, 18.354], [8.564, 3.578, 12.19], [0.275, 7.274, 9.96], [0.975, 5.747, 12.058], [7.866, 5.01, 7.585], [4.957, 4.532, 6.658], [5.914, 10.472, 8.057], [8.293, 10.415, 9.277], [1.022, 4.642, 8.548], [4.654, 8.32, 7.594], [6.691, 1.579, 10.468], [6.368, 8.991, 10.286], [7.579, 8.41, 7.886], [7.849, 2.363, 8.324], [9.235, 2.073, 12.01], [9.134, 9.117, 5.813], [8.562, 0.862, 12.763], [1.551, 3.405, 7.636], [7.188, 4.299, 9.977], [1.189, 8.236, 9.038], [5.777, 7.918, 12.555], [-0.031, 5.953, 10.845], [3.748, 8.799, 11.477], [7.139, 3.821, 8.404], [4.238, 5.097, 11.458], [9.204, 5.132, 5.442], [3.315, 4.029, 10.674], [6.347, 9.361, 5.78], [3.873, 10.435, 6.182], [2.459, 4.731, 9.488], [5.184, 8.075, 11.061], [7.524, 7.031, 5.699], [6.679, 5.351, 12.438], [1.383, 1.773, 10.204], [2.306, 0.413, 6.324], [3.529, 0.276, 9.958], [7.704, 5.474, 6.036], [7.001, 9.549, 8.88], [0.225, 5.644, 5.83], [2.143, 3.384, 6.094], [7.676, 8.526, 6.26], [5.615, 3.677, 7.875], [6.231, 4.824, 5.63], [2.024, 1.841, 5.591], [4.875, 7.006, 9.827], [9.344, 1.925, 10.417], [0.423, 7.21, 5.374], [0.58, 5.734, 7.423], [1.295, 9.807, 5.658], [1.266, 4.502, 5.265], [0.193, 8.676, 6.098], [5.232, 4.603, 12.689], [7.801, 4.811, 11.393], [8.045, 1.462, 9.622], [8.872, 6.002, 11.23], [5.375, 2.031, 11.263], [4.927, 0.663, 12.022], [3.595, 10.402, 11.55], [8.928, 6.188, 20.326], [3.675, 2.246, 18.196], [7.178, 8.941, 22.1], [5.431, 7.652, 21.72], [3.751, 7.532, 18.168], [1.932, 3.668, 20.136], [3.63, 4.813, 18.44], [3.682, 1.258, 22.158], [5.262, 1.948, 16.348], [7.242, 4.77, 18.552], [0.055, 7.598, 18.29], [8.934, 2.409, 21.724], [0.18, -0.176, 20.626], [5.436, 3.66, 20.139], [0.184, 1.258, 22.153], [1.811, -0.591, 16.598], [7.276, 2.307, 17.897], [1.928, 1.94, 16.369], [8.929, 7.653, 21.718], [8.858, 8.786, 18.014], [3.675, 8.942, 22.094], [7.179, 6.5, 22.146], [5.513, 4.844, 16.654], [5.591, 7.369, 16.294], [0.2, 5.275, 14.862], [9.078, -0.345, 16.49], [7.18, 5.069, 20.62], [0.288, 0.788, 16.951], [0.14, -0.438, 18.548], [9.394, 8.086, 13.287], [5.461, 8.727, 18.096], [3.69, -0.438, 18.42], [1.899, 8.55, 18.052], [3.677, 6.502, 22.146], [3.68, 3.698, 22.092], [2.058, 3.418, 17.88], [3.598, 0.655, 16.596], [0.175, 8.943, 22.09], [3.678, 5.071, 20.62], [7.138, 6.111, 17.034], [3.52, 7.116, 14.699], [7.184, 1.256, 22.161], [3.68, -0.176, 20.632], [0.182, 3.699, 22.087], [4.996, 8.723, 14.664], [5.434, 8.911, 20.141], [1.93, 6.191, 20.322], [5.434, 2.406, 21.726], [1.933, 0.938, 20.338], [8.718, 4.775, 16.529], [5.43, 6.184, 20.33], [1.814, 7.014, 16.635], [1.927, 8.914, 20.136], [8.932, 3.663, 20.136], [1.933, 2.41, 21.722], [5.433, 0.935, 20.345], [5.43, 3.308, 17.964], [2.498, 4.601, 16.117], [8.93, 0.939, 20.34], [7.181, -0.179, 20.633], [0.225, 4.812, 18.268], [7.161, -0.449, 18.432], [5.355, -0.634, 16.463], [1.929, 7.654, 21.715], [9.427, 2.23, 16.216], [3.802, 6.094, 16.739], [0.179, 5.073, 20.614], [7.184, 3.697, 22.094], [8.924, 8.914, 20.14], [8.997, 3.368, 18.062], [-0.016, 6.19, 16.79], [0.18, 6.503, 22.142], [2.239, 5.547, 13.988], [4.374, 4.77, 13.992], [6.802, 9.684, 14.393], [0.248, 2.288, 12.634], [8.779, 7.3, 16.498], [7.998, 9.106, 12.68], [7.126, 7.509, 18.426], [9.102, 3.697, 14.622], [7.411, 2.81, 14.728], [5.684, 3.061, 12.433], [7.17, 0.896, 16.09], [2.315, 0.602, 12.288]]}, "run_times": ["melt and quench of 2 cells with the learned potential PET-MAD, 64 runs (156 atoms): 2,606 to 5,207 s each on 4 vCPUs (AMD EPYC, Intel Xeon).", "r²SCAN relaxation, 128 runs (156 atoms): 310 to 4,120 s each on 16 vCPUs (AMD EPYC, Intel Xeon).", "HSE06 single point, 4 runs (156 atoms): 414 to 1,351 s each on 16 vCPUs (AMD EPYC)."]}